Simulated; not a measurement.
{"formula": "Mg4Au5Zn", "space_group": "P4/mmm", "property": "orbital make-up of the electronic states", "method": {"name": "r²SCAN, with Löwdin's projections of the states", "program": "our DFT code", "known_error": "In our tests on 61 crystals, our DFT code and VASP agreed within 0.05 eV on a centre and 1 point on a share nine times in ten, but another choice of orbitals often changes a share by 10 to 60% of itself, and typically moves a centre by 0.1 eV, or by 0.3 for an early metal's d and 0.7 for a metal's p."}, "notes": ["Our DFT code projects the states on free atoms' orbitals, made orthogonal by Löwdin's method, and our own script averages over energy, so counts and shares are approximate.", "A shell's centre is the mean energy of the middle 80% of its filled states, over all its element's atoms, and its marks are the means around their 10% and 90% points. Its count includes its share of the bonds, so a formally empty shell has one too.", "In our tests against measurement (in arXiv:1505.05245 and arXiv:2007.11150), r²SCAN put the d states of Zn and Cd 1.6 to 3.2 eV too high.", "Energies are from the Fermi level, and states are counted down to −12 eV, or −17 for Zn 3d. A shell may have gaps between its marks, so its centre is a mean and needn't be a level. Weight in a distant band can pull a mark far out, and the centre too.", "Densities of states are of both spins, and are converged to about 5%, except beside narrow peaks and in dips. Those at the Fermi level are averaged over about 0.1 eV, so beside a steep edge they take in its tail.", "These states are calculated without spin–orbit coupling, which would split Au 5d."], "caution": "Some of these results are doubtful; see the notes after them.", "values": {"filled_shells": {"Au 5d": {"electrons_per_atom": 9.8, "centre_eV": -5.09, "lower_mark_eV": -6.2, "upper_mark_eV": -3.9}, "Zn 3d": {"electrons_per_atom": 10.0, "centre_eV": -7.9, "lower_mark_eV": -8.2, "upper_mark_eV": -6.8}}, "states_at_the_fermi_level_per_eV_per_atom": 0.26, "mean_states_per_eV_per_atom_in_ranges_from_the_fermi_level": {"−1.5 to 0 eV": 0.27, "−0.3 to 0 eV": 0.26, "0 to 0.3 eV": 0.26, "0 to 1.5 eV": 0.25}, "shares_at_the_fermi_level_percent": {"Au 5d": 9, "the rest": 91}, "states_at_the_fermi_level_per_eV_per_atom_of_its_element": {"Au 5d": 0.048, "Zn 3d": 0.004}}, "structure": {"cell": {"a": 3.261, "c": 16.076}, "sites": [["Mg", "2g", 0, 0, 0.1021], ["Mg", "2g", 0, 0, 0.3062], ["Au", "1c", 0.5, 0.5, 0], ["Au", "2h", 0.5, 0.5, 0.2041], ["Au", "2h", 0.5, 0.5, 0.4071], ["Zn", "1b", 0, 0, 0.5]], "relaxed_in": "r²SCAN", "starting_structure": "a calculated one from the Alexandria database"}, "ground_state": {"method": "r²SCAN", "program": "our DFT code", "energy_above_hull_meV_per_atom": 2, "magnetic_order": "none"}, "notes_on_the_results": {"notes": ["Within 1.5 eV of the Fermi level the density of states, per eV and atom and averaged over about 0.1 eV, is highest (0.28) at −1.30 eV. Within 1.5 eV of the Fermi level it is lowest (0.24) at the upper end of that range.", "The rest of the states lies in shells that aren't named, such as most elements' outer s, or in no orbital, as between the atoms. At the Fermi level it is so large that the named shells are a poor description. Most metals' empty p shells aren't projected on, so their neighbours' counts and shares take in part of that weight."]}, "run_times": {"this_property": ["Our DFT code, r²SCAN single point with density of states (10 atoms, 363 k-points, 1,600-point k-mesh for the density of states): 15 s on 16 vCPUs (AMD EPYC)."]}}